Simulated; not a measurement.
{"film": "amorphous In–Ga–Zn oxide (In:Ga:Zn = 2:2:1)", "defect": "one added H", "method": "Plane-wave PAW DFT in VASP 6.6.1, with the potentials In_d, Ga_d_GW, Zn, O and H, at 450 eV, in a periodic amorphous cell of about 72 metal atoms, made self-consistent at the one k-point (¼, ¼, ¼). Each run begins with a rough one in PBEsol, which in a charged cell gives a BRMIX warning, as it starts from neutral atoms. Every run is a single point at a structure that r²SCAN relaxed in our DFT code, in a cell that a learned potential had quenched. A defect's structure is a minimum from a search about one site. It needn't be the lowest there, nor its charge the stable one. The cell has one defect for about 100 O, and a uniform background cancels any charge. Its O are matched to the perfect film's by the least movement, which also names any vacant site, and a distance from the defect is from the nearest of that site and its H. r²SCAN and LAK are meta-GGAs, and HSE06 is a screened hybrid. A shift is a core electron's binding energy, as XPS sees it, less its element's mean in the perfect cell. An initial-state shift has no hole, and is that of the depth of r²SCAN's 1s level, for the metals too. A shift with the hole comes from the cost in total energy of taking an electron from one atom's O 1s, In 3d, Ga 2p or Zn 2p shell and out of the cell, while the valence electrons relax, without spin, and the atoms and the other core electrons are held. That cost less the 1s level's depth is set against its mean over eight O, or two atoms of that metal, drawn at random from the perfect cell, and the difference is added to the initial-state shift. A defect's cell is aligned with the perfect one on the levels of the half of the atoms that lie furthest from the defect. The atoms described are any hydroxyl's O, the nearest metal to any H on metal and, where electrons are trapped, the nearby metal or pair of metals whose spheres gain most s electrons in r²SCAN. Beside an H, those must also match the metals that hold the electrons in our DFT code. If that leaves no O or no metal, the most changed one is added, which is that within 4 Å whose 1s level the defect moves most, up or down. In, Ga and Zn count as bonded to O within 2.65, 2.35 and 2.5 Å, and to H within 2.45, 2.2 and 2.25, and H to O within 1.3.", "film's_making": "The film is modelled by 8 cubic, periodic and stoichiometric cells of 168 atoms, with no surface and no hydrogen of their own. A learned potential cooled each from a melt, at 10 K/ps from 1,900 to 700 K, at no pressure. r²SCAN relaxed the cells to zero pressure, though a cube keeps a shear stress of about 1 GPa, and aged them: it put a vacancy (neutral, and +2) or a proton at each O, or a hydride beside each metal atom, relaxed, undid that and relaxed again, and kept any form that was over 0.04 eV lower with no O–O or metal–metal bond. A wider search can still find lower ones. A sputtered or ALD film isn't made so, and its structure may differ.", "known_errors": "An initial-state shift can have the wrong sign beside a defect: in our first 450 or so defects, r²SCAN's hole added 0.4 to 1.0 eV at a hydroxyl, and took 0.3 to 1.0 eV from a metal with trapped electrons, 0.2 ± 0.1 from a hydride's metal and 0.1 ± 0.2 from an O beside a vacancy. Beside a charged defect that was alone, with no free carriers, the shifts would be roughly 0.2 eV higher for each positive charge and lower for each negative one, which can be 100% of them, and that isn't added. The few drawn atoms leave the zero of the shifts with a hole unsure by about 0.04 eV, or 8% of a shift of 0.5 eV. In five defects' cells, a cutoff of 600 eV or four k-points moved r²SCAN's shifts by at most 0.01 eV, or 2% of their mean size. Between gases, such shifts were within about 5% of those of PySCF with all electrons, though each metal had only two or three gases. No larger cell was tried, and no second code has repeated a film.", "lab_check": "Against hydroxyls' measured O 1s shifts in eight crystalline hydroxides and oxyhydroxides, r²SCAN's were 14% (0.16 eV) off on average, mostly too small, which passes our bar of 25%. LAK's and HSE06's were 12% off. In amorphous InGaZnO₄, ZnGa₂O₄ and ZnAl₂O₄, seven separations of O 1s from a metal's line, less the same in that metal's own oxide, were 92% (0.23 eV) off in r²SCAN, which misses that bar, though the sources themselves scatter by 0.1 to 0.3 eV. The shifts of metal–metal bonds in GaSe and InSe had the right sign and were 33% too small, but are too few for a test. No shift at a vacancy or a hydride was checked.", "series": "XPS shifts: added H atoms in amorphous In–Ga–Zn oxide (In:Ga:Zn = 2:2:1)", "cell": {"name": "cell 1, site 86", "atoms_with_no_defect": "In28 Ga28 Zn14 O98", "side_Å": 12.92, "film's_density_g/cm³": 5.88}, "charge": "−1", "hydrogen_is": "H on metal", "atoms_within_4_Å_of_the_defect_or_described_below,_by_their_numbers_in_this_cell,_xyz_in_Å": "H 168: 0.00 0.00 0.00; In 12: -1.59 0.83 -0.41; In 23: 0.72 -0.61 1.65; O 120: 1.48 1.54 1.33; O 139: -0.39 1.05 -2.30; O 86: -1.17 -0.19 2.33; O 160: -2.28 -1.22 -0.41; O 102: 2.23 -0.08 -1.39; Ga 41: 0.80 -0.28 -2.54; O 147: 1.63 -2.20 0.49; O 72: -0.04 -1.95 -2.37; O 122: -1.20 2.81 0.53; Ga 39: 0.59 3.04 0.65; O 70: 1.56 2.90 -0.94; In 17: 3.04 1.57 -0.27; Ga 33: 3.10 -1.51 -0.56; O 74: -3.62 0.85 0.75; In 11: -2.08 -2.54 -1.96; O 154: 2.23 -0.19 3.16; O 157: -2.96 1.72 -1.83; In 15: 0.91 -3.53 -1.36; Ga 32: -1.28 1.15 3.50", "about_this_form": ["This form came from a search for H on metal, which usually isn't the lowest at this charge: in r²SCAN a hydroxyl beside a metal–metal bond is often lower."], "atoms": [{"line": "O 1s of atom 86", "is": "the most changed O within 4 Å", "neighbours_(and_how_many_O_each_metal_has)": "Ga at 1.78 Å (4 O), In at 2.06 Å (5 O)", "from_the_defect_Å": 2.62, "in_the_perfect_film": "Ga at 1.84 Å (4 O), In at 2.05 Å (5 O), In at 2.30 Å (6 O)", "moved_from_there_Å": 0.7, "initial-state_shift_in_r²SCAN_eV": -0.72, "of_which_the_change_from_the_perfect_film_eV": -0.84, "shift_with_the_hole_eV": {"r²SCAN": -0.8, "LAK": -0.8, "HSE06": -0.84}}, {"line": "In 3d of atom 12", "is": "the nearest metal to an H on metal", "neighbours": "O at 2.16, 2.17, 2.23, 2.25 and 2.34 Å; H at 1.84 Å; nearest metal Ga at 3.19 Å", "from_the_defect_Å": 1.84, "in_the_perfect_film": "O at 2.14, 2.18, 2.18, 2.24, 2.26 and 2.30 Å; nearest metal Ga at 3.15 Å", "moved_from_there_Å": 0.13, "initial-state_shift_in_r²SCAN_eV": -0.19, "of_which_the_change_from_the_perfect_film_eV": -0.21, "shift_with_the_hole_eV": {"r²SCAN": -0.34, "LAK": -0.36, "HSE06": -0.39}}], "other_atoms_within_4_Å": {"columns": "the atom (and its neighbours), its distance from the defect in Å, its initial-state shift in r²SCAN, and the change in that from the perfect film, in eV", "rows": ["In 23 (5 O and 1 H, was 5 O) 1.90 -0.02 -0.37", "O 120 (In2GaZn) 2.52 -0.21 -0.23", "O 139 (InGaZn) 2.56 -0.88 -0.44", "O 160 (In3) 2.62 -0.72 -0.27", "O 102 (InGa2) 2.63 -0.69 -0.15", "Ga 41 (4 O) 2.68 -0.63 -0.11", "O 147 (In3Ga) 2.78 0.16 -0.26", "O 72 (In2Ga) 3.07 -0.48 -0.07", "O 122 (InGa2) 3.11 -0.07 -0.14", "Ga 39 (4 O) 3.17 -0.33 -0.13", "O 70 (InGa2) 3.43 -0.22 -0.01", "In 17 (6 O) 3.43 -0.83 -0.05", "Ga 33 (5 O) 3.49 -0.19 -0.09", "O 74 (In3Ga) 3.79 -0.25 -0.09", "In 11 (5 O) 3.83 -0.40 -0.06", "O 154 (In2Zn2) 3.88 0.10 -0.15", "O 157 (InGa2Zn) 3.88 0.14 -0.01", "In 15 (6 O) 3.89 -0.40 -0.02", "Ga 32 (4 O) 3.90 -0.45 -0.24"]}, "initial-state_shifts_in_r²SCAN_of_the_cell's_98_O": {"mean_change_from_the_perfect_film_of_the_12_within_4_Å_eV": -0.22, "greatest_eV": {"here": 0.99, "at_the_same_sites_in_the_perfect_film": 1.0}, "number_over_+0.8_eV": {"here": 2, "at_the_same_sites_in_the_perfect_film": 2}}, "rough_addition_to_the_shifts_beside_the_defect_if_it_were_alone,_with_no_background_or_free_carriers,_as_a_point_charge_in_the_film's_calculated_static_permittivity_eV": -0.21, "mean_seconds_for_one_hole_on_16_vCPUs,_with_the_last_two_starting_from_r²SCAN's_orbitals": {"the start in PBEsol": 244, "r²SCAN": 342, "LAK": 414, "HSE06": 2716}, "run_times": ["r²SCAN ground state, with core levels and field gradients, in VASP, 2 runs (168 to 169 atoms): 739 to 822 s each on 16 vCPUs (AMD EPYC, Intel Xeon).", "single points with a core hole in r²SCAN, then LAK, then HSE06, in VASP, 2 runs (169 atoms): 2,922 to 4,512 s each on 16 vCPUs (AMD EPYC).", "LAK ground state, with core levels and field gradients, in VASP (169 atoms): 848 s on 16 vCPUs (AMD EPYC).", "HSE06 ground state, with core levels and field gradients, in VASP (169 atoms): 3,847 s on 16 vCPUs (Intel Xeon)."]}